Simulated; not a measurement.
{"formula": "PdPt2Ag4", "space_group": "R-3m", "property": "optical response and colour of a metal", "method": {"name": "r²SCAN", "program": "dft", "known_error": "In our tests on 21 metals, its reflectance near 633 nm missed the measured one by 4 percentage points in the median, but by 19 to 28 in copper, TiN and AuAl₂, and in an earlier test by 38 in VN."}, "notes": ["The spectrum is that of independent particles, without local fields or spin–orbit coupling. The free electrons' damping isn't calculated, but taken as 0.1 eV. The transitions between bands are smeared by 0.1 eV, and their lifetimes, which would smooth peaks and dips, are left out.", "A reflectance is a flat surface's at normal incidence, and the colour is that of its mirror reflection in daylight. They and ε are means over polarisations. The film is free-standing and has that mean ε, and the sunlight is AM1.5G. The sphere is far smaller than the wavelength, and a value for a range is a mean over photon energy.", "r²SCAN puts the filled d bands of Ag too high, so any transitions from them begin too low, in a true metal by some tenths of an eV.", "The lowest plasmon is taken as the first energy at which ε₁ rises through zero with an ε₂ under 2, or under 5 if that zero is sharp."], "values": {"unscreened_plasma_energy_of_free_electrons_eV": 6.77, "least_unscreened_plasma_energy_over_polarisations_eV": 5.04, "polarisation_of_plasmon_and_onset": "across c", "lowest_plasmon_eV": null, "interband_onset_eV": null, "reflectance_percent": {"450 nm": 56, "550 nm": 59, "633 nm": 62, "650 nm": 63}, "permittivity_at_633_nm": {"ε1": -7.8, "ε2": 15}, "interband_ε2": {"0.5 eV": 33, "0.75 eV": 29, "1 eV": 29, "1.25 eV": 20, "1.5 eV": 14, "2 eV": 14, "3 eV": 8.9, "5 eV": 4.8}, "plasmonic_quality_−ε1/ε2_at_633_nm": 0.52, "colour_CIELAB": {"L*": 82, "a*": 1, "b*": 3, "C*": 3}, "sunlight_absorbed_by_an_opaque_piece_percent": 30, "daylight_through_a_10_nm_film_percent": 30, "width_of_hyperbolic_range_eV": 0.0, "absorption_of_a_small_sphere_in_water_um2_per_um3": {"400 to 700 nm": 22, "700 to 1350 nm": 4.3}, "mean_interband_ε2_from_800_to_2500_nm": 25}, "structure": {"cell": {"a": 2.78, "c": 51.975}, "sites": [["Pd", "3a", 0, 0, 0], ["Pt", "6c", 0, 0, 0.236], ["Ag", "6c", 0, 0, 0.1433], ["Ag", "6c", 0, 0, 0.2884]], "relaxed_in": "r²SCAN", "starting_structure": "a calculated one from the Alexandria database"}, "ground_state": {"method": "r²SCAN", "program": "dft", "energy_above_hull_meV_per_atom": 89, "magnetic_order": "none"}, "notes_on_the_results": {"notes": ["The free electrons' plasma energy is 6.77 eV (7.5 across c and 5.0 along c). The plasmon is given for light polarised across c, where the crystal conducts best. That polarisation's ε₁ first rises through zero at 7.57 eV, but with an ε₂ of 3.1 that is too damped to count as a plasmon. With such a loss a zero counts only if its width is under a fifth of its energy, and this one's width is more than that energy. That polarisation has no plasmon up to 24 eV.", "For light polarised across c, the ε₂ of the transitions between bands is already over 1 at 0.3 eV, the lowest energy that is looked at, so no onset is given.", "At 633 nm, depending on the polarisation, it reflects 63% across c and 61% along c, a contrast of 2 points.", "The absorption of a small sphere of it in water has no strong, clear peak between 0.5 and 5 eV, but rises to 85 μm² per μm³ by 5 eV. The sphere's plasmon needs ε₁ near −3.5 and a small ε₂."]}, "run_times": {"this_property": ["r²SCAN single point with independent-particle optics (7 atoms, 512 k-points, 121 bands, k·p interpolation between the k-points): 1.9 min on 4 vCPUs (Intel Xeon)."]}}